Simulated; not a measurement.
{"formula": "Sc4SnTe4", "space_group": "C2/m", "property": "optical response and colour of a metal", "method": {"name": "r²SCAN+rVV10", "program": "dft", "known_error": "In our tests on 21 metals, its reflectance near 633 nm missed the measured one by 4 percentage points in the median, but by 19 to 28 in copper, TiN and AuAl₂, and in an earlier test by 38 in VN."}, "notes": ["The spectrum is that of independent particles, without local fields or spin–orbit coupling. The free electrons' damping isn't calculated, but taken as 0.1 eV. The transitions between bands are smeared by 0.1 eV, and their lifetimes, which would smooth peaks and dips, are left out.", "A reflectance is a flat surface's at normal incidence, and the colour is that of its mirror reflection in daylight. They and ε are means over polarisations. The film is free-standing and has that mean ε, and the sunlight is AM1.5G. The sphere is far smaller than the wavelength, and a value for a range is a mean over photon energy. The dip is the lowest clear local minimum from 390 to 750 nm, and its place is only rough.", "The lowest plasmon is taken as the first energy at which ε₁ rises through zero with an ε₂ under 2, or under 5 if that zero is sharp. The strongest peak of energy loss can lie far higher. Over 8 eV ε₁ often grazes zero, so the plasmon can be many eV wide, and another zero could have counted. Its energy hasn't been tested against measurement."], "values": {"unscreened_plasma_energy_of_free_electrons_eV": 1.53, "least_unscreened_plasma_energy_over_polarisations_eV": 1.39, "polarisation_of_plasmon_and_onset": "in the direction in which the crystal conducts best", "lowest_plasmon_eV": 16.03, "interband_onset_eV": null, "reflectance_percent": {"450 nm": 41, "550 nm": 37, "633 nm": 39, "650 nm": 40}, "permittivity_at_633_nm": {"ε1": 7.0, "ε2": 12}, "dip_in_reflectance": {"wavelength_nm": 550, "reflectance_percent": 37}, "interband_ε2": {"0.5 eV": 6.2, "0.75 eV": 2.8, "1 eV": 6.9, "1.25 eV": 15, "1.5 eV": 15, "2 eV": 11, "3 eV": 11, "5 eV": 7.2}, "colour_CIELAB": {"L*": 68, "a*": 2, "b*": -3, "C*": 4}, "sunlight_absorbed_by_an_opaque_piece_percent": 59, "daylight_through_a_10_nm_film_percent": 37, "width_of_hyperbolic_range_eV": 0.0, "absorption_of_a_small_sphere_in_water_um2_per_um3": {"400 to 700 nm": 14, "700 to 1350 nm": 4.1}, "mean_interband_ε2_from_800_to_2500_nm": 9.0}, "structure": {"cell": {"a": 13.819, "b": 4.119, "c": 10.163, "beta": 120.09}, "sites": [["Sc", "4i", 0.1973, 0, 0.3013], ["Sc", "4i", 0.4034, 0, 0.0989], ["Sn", "2a", 0, 0, 0], ["Te", "4i", 0.1978, 0, 0.7984], ["Te", "4i", 0.3989, 0, 0.5986]], "relaxed_in": "r²SCAN+rVV10", "starting_structure": "a calculated one from the Alexandria database"}, "ground_state": {"method": "r²SCAN+rVV10", "program": "dft", "energy_above_hull_meV_per_atom": 24, "magnetic_order": "none"}, "notes_on_the_results": {"notes": ["The free electrons' plasma energy is 1.53 eV (1.7 along b, 1.5 at 56° from a and 1.4 at 26° from c). The plasmon is given for light polarised in the direction in which the crystal conducts best. That polarisation's ε₁ first rises through zero at 0.31 eV, but with an ε₂ of 23 that is too damped to count as a plasmon. The lowest zero that is sharp, or has little loss, is the plasmon at 16.03 eV.", "Up to 8 eV, the mean ε₂ of the transitions between bands has local peaks of 15 at 1.4 eV and 13 at 2.7 eV. For light polarised in the direction in which the crystal conducts best, the ε₂ of the transitions between bands is already over 1 at 0.3 eV, the lowest energy that is looked at, so no onset is given. A clear window, in which it stays under 1 just above the plasmon, is looked for only where the plasmon lies under 5 eV.", "At 633 nm, depending on the polarisation, the reflectance runs from 38 to 41%, a contrast of 3 points.", "The absorption of a small sphere of it in water has no strong, clear peak between 0.5 and 5 eV, but rises to 53 μm² per μm³ by 5 eV. The sphere's plasmon needs ε₁ near −3.5 and a small ε₂.", "From 6.48 eV to 6.65 eV, ε₁ is negative for one polarisation and positive for another, and that is the widest of several such stretches. But to count as hyperbolic it has to be larger in size than ε₂ in both, and no such range is 0.05 eV wide. Within that stretch it comes nearest at 6.52 eV, where ε is −0.27 + 6.7i nearly perpendicular to the ab plane and 0.26 + 6.5i at 9° from a."]}, "run_times": {"this_property": ["r²SCAN+rVV10 single point with independent-particle optics (9 atoms, 288 k-points, 151 bands, k·p interpolation between the k-points): 51 s on 16 vCPUs (AMD EPYC)."]}}